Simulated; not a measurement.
{"formula": "Ba2FeAs2", "space_group": "Ibam", "property": "magnetic moments under pressure", "method": {"name": "r²SCAN+rVV10, from cells of slightly less and more volume with the shape and atoms relaxed, at 0 K", "program": "dft", "known_error": "In our tests of r²SCAN on three strongly magnetic metals, the net moment's fall with pressure was within 12% of the measured one in two of them, but three times too small in YFe₂, and in 29 crystals whose d ln m/d ln V was 1 or more, another meta-GGA found no magnetic order in half, and typically differed by a factor of two in the rest."}, "notes": ["The remaining notes are on the crystal's structure and ground state.", "r²SCAN puts the magnetic metals Cr, Fe and Co too low in energy beside many of their compounds, so one that has been made can seem unstable, most of all where that element is among its competing phases.", "r²SCAN+rVV10 can give a metal moments that are too large, or that the real one lacks, and can choose the wrong order."], "caution": "The crystal's structure or ground state is in some doubt; see the notes after the results.", "values": {"log_moment_slope_with_log_volume": 0.18, "hydrostatic_bulk_modulus_GPa": 42.9}, "structure": {"cell": {"a": 6.939, "b": 13.45, "c": 6.353}, "sites": [["Ba", "8j", 0.1885, 0.3583, 0], ["Fe", "4a", 0, 0, 0.25], ["As", "8j", 0.1972, 0.1047, 0]], "relaxed_in": "r²SCAN+rVV10", "starting_structure": "a calculated one from the Open Quantum Materials Database"}, "ground_state": {"method": "r²SCAN+rVV10", "program": "dft", "energy_above_hull_meV_per_atom": 61, "magnetic_order": "antiferromagnetic", "kind_of_order_is_decided_in_this_method": false}, "notes_on_the_results": {"notes": ["With 2% less and more volume (steps of 0.02 in ln V), and the shape and atoms relaxed, in the same magnetic order, the pressure changes by +0.90 and −0.82 GPa, which is a bulk modulus of 42.9 GPa. Each 1% of volume changes a by 0.34%, b by 0.35% and c by 0.31%.", "The integral of the spin density's size, which is 0.80 μB per atom, changes by −0.40% when squeezed and by +0.31% when stretched, so d ln m/d ln V is 0.18.", "The remaining notes are on the crystal's structure and ground state.", "The magnetic order is undecided, since the lowest states are too close to rank with confidence.", "The ground state's bands, in r²SCAN+rVV10, touch or overlap only slightly, and that functional can close a real gap."]}, "run_times": {"this_property": ["r²SCAN+rVV10 relaxation in a fixed cell, 6 runs (20 atoms, 168 k-points, spin-polarised): from 25 s to 1.9 min (both of those: 3 steps) on 16 vCPUs, summing to 7.4 min."]}}